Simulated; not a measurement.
{"material": "amorphous SiO₂/largely crystalline HfO₂ with an oxide layer of Ge", "family": "dipole layers between amorphous silica and largely crystalline hafnia", "design": {"dopant": "Ge", "codopant": null, "share": 50}, "added_cations_1e14_per_cm2": {"Ge": 7.26}, "method": "Learned potentials made this structure. NEP89 quenched the two films, and PET-MAD relaxed them, and then, with every mass set to 25 u, melted the middle of the stack at 5000 K, held it at 3200 K for 4.5 ps, cooled it to 1400 K in 9 ps and then to 100 K, and relaxed it. r²SCAN at 500 eV (PAW, Γ point, dipole correction) then relaxed it for up to 12 steps, towards 0.12 eV/Å. Atoms tagged 0 stayed where the potentials put them, and those tagged 2 moved as one body. The undoped stacks' and crystalline oxides' values were calculated beforehand in the DFT code, with the same PAW files. A threshold shift is the vacuum step of a blank, which is the same stack with a layer of HfO₂, less this stack's.", "check_against_measurements": "This method missed its check: for six elements, differences between mean shifts were 0.32 V off, where 0.25 was allowed and predicting no change gives 0.44. That supports a large change's direction, and not its size. The other quantities are unchecked. No measured shift was compared for Ge.", "limits": "There is no silicon channel, gate metal or fixed charge, and the layer was put at the interface by hand. The potentials have no explicit long-range electrostatics. PET-MAD's energies favour large dipoles more than r²SCAN's do, so it probably exaggerates differences between layers. The slab's free faces can set its gap. The melt's height is fixed by an assumed volume for each oxide, which the added thickness mostly repeats.", "note": "This is one small glass. Its step scatters from glass to glass by 0.6 to 1.2 V, depending on the layer, so only the mean of many is a prediction. A state's shares are as the DFT code divides it among the atoms, and another division would give other shares.", "zero_of_the_shifts": "The blank only adds HfO₂ to HfO₂, which should shift nothing, yet its vacuum step lies 0.26 ± 0.05 V from that of the stack with no layer, for an unknown cause. So the zero of these shifts is unsure by about that much, and those from the blank were mostly more negative than the measured ones.", "threshold_shift_of_all_cells_V": {"mean": 0.011, "standard_error": 0.078, "cells": 122, "mean_from_the_stack_with_no_layer": 0.277}, "r2SCAN": {"vacuum_step_hafnia_less_silica_eV": -1.666, "slab_gap_eV": 3.535, "highest_filled_state_shares": {"O": 0.94, "Si": 0.0, "Hf": 0.05, "Ge": 0.01}, "lowest_empty_state_shares": {"O": 0.5, "Si": 0.0, "Hf": 0.33, "Ge": 0.16}, "threshold_shift_V": -0.278, "largest_force_left_eV_per_angstrom": 0.094, "dopants": {"Ge": {"effective_coordination_number": 4.05, "oxygen_bond_angstrom": 1.769, "share_of_its_oxygens_on_Si": 0.31, "share_of_its_oxygens_on_Hf": 0.55}}, "Si_O_Si_bridges": 43, "oxygens_on_one_Si": 10, "O_O_bonds": 0}, "structure_from_the_learned_potentials": {"cell_angstrom": [10.5, 10.5, 29.0], "elements": "O O O O O Si Si O Si Si Si Si O O O O O O Si O O O Si O Si Si O Si Si O O O O O O Si O O O O Si O O O O Si Si Si O O O Si Si Si O O O O O O O Si O O O Si O O Si Si O O Hf Hf O Hf Hf O Hf O O O O O Hf O O O O Hf O O Hf Hf Hf Hf Hf O Hf O O Hf Hf O O O O O O O O Hf O O Hf O Hf O O O O O Hf O O Hf O O O O O Hf O O O O Hf O Hf O O O Hf O O Ge O O O O O O O Ge O Ge Ge Ge O Ge Ge O O O O Ge O O", "tags": "111000101010110100111100010011000101110011101011010100111101110001110000212121122211121111122121111122212111222222222221211111122122211121121222111111111111111111111111", "positions_angstrom": [[7.571, 0.061, 10.259], [1.357, 7.416, 10.058], [0.18, 8.941, 12.772], [3.056, 2.138, 5.243], [9.836, 2.84, 7.535], [6.588, 8.017, 8.492], [10.213, 8.891, 14.349], [6.633, 6.939, 7.288], [2.961, 7.105, 9.885], [5.746, 5.693, 6.8], [4.964, 1.755, 10.768], [9.728, 3.36, 5.981], [9.945, 9.569, 10.23], [1.977, 9.995, 10.91], [7.892, 8.933, 8.338], [3.667, 2.519, 11.237], [4.562, 0.267, 6.41], [6.863, 2.815, 7.476], [7.791, 6.65, 10.785], [1.47, 3.111, 12.087], [6.021, 1.421, 11.928], [6.559, 7.211, 9.898], [1.737, 2.535, 6.076], [1.404, 1.349, 7.152], [3.181, 6.99, 6.656], [0.154, 6.348, 9.882], [0.522, 5.616, 8.485], [4.098, 9.515, 7.277], [0.463, 9.861, 11.469], [4.959, 6.925, 12.737], [2.936, 9.624, 8.428], [5.341, 8.984, 8.166], [10.031, 4.957, 6.106], [0.285, 0.85, 12.056], [1.696, 6.51, 6.254], [0.436, 2.2, 11.2], [3.827, 8.334, 10.475], [2.392, 1.53, 16.347], [3.284, 7.019, 8.29], [5.412, 4.876, 8.161], [3.281, 9.782, 10.006], [0.673, 1.821, 9.622], [7.594, 7.305, 12.262], [1.871, 3.975, 6.845], [5.697, 10.052, 17.045], [6.883, 3.196, 5.881], [3.624, 5.985, 12.542], [3.022, 3.036, 12.606], [3.531, 8.483, 6.154], [3.788, 4.42, 12.982], [0.426, 2.668, 5.121], [6.239, 7.891, 12.966], [5.512, 3.273, 8.276], [0.095, 1.511, 8.108], [9.428, 7.476, 14.482], [9.164, 7.011, 9.97], [3.294, 5.912, 10.935], [2.393, 6.452, 13.526], [6.562, 4.777, 5.751], [4.447, 0.375, 10.122], [10.44, 2.022, 14.553], [8.728, 9.999, 9.226], [9.449, 0.382, 8.01], [4.343, 6.039, 6.076], [8.344, 2.953, 5.273], [7.041, 0.173, 11.807], [5.7, 2.741, 9.749], [6.161, 9.396, 12.363], [0.892, 5.282, 6.946], [4.426, 1.811, 6.034], [4.299, 2.592, 7.457], [5.72, 2.302, 5.186], [7.395, 1.792, 23.449], [0.52, 2.719, 19.756], [2.142, 0.648, 23.869], [0.64, 8.187, 19.797], [3.894, 1.799, 23.449], [7.809, 9.369, 18.136], [0.745, 2.888, 16.147], [2.139, 5.902, 23.877], [0.392, 3.052, 21.87], [9.142, 8.342, 23.818], [8.257, 6.837, 16.864], [3.98, 4.751, 18.497], [3.787, 3.026, 19.775], [5.647, 0.648, 23.872], [2.053, 4.238, 20.242], [5.578, 9.49, 20.214], [0.149, 1.175, 17.328], [7.428, 2.984, 19.626], [9.268, 1.606, 19.853], [0.39, 5.577, 22.062], [3.89, 7.052, 23.447], [1.692, 10.094, 16.828], [9.143, 9.71, 22.34], [4.668, 8.462, 16.391], [7.255, 8.337, 19.705], [5.684, 4.087, 20.286], [8.937, 5.53, 18.178], [9.093, 4.115, 19.913], [9.14, 5.9, 23.88], [0.391, 1.795, 23.45], [5.644, 9.713, 22.344], [3.623, 10.002, 15.327], [5.642, 5.904, 23.876], [2.21, 9.404, 20.27], [0.993, 9.081, 15.323], [2.246, 1.775, 19.55], [7.395, 0.327, 22.051], [5.642, 3.09, 23.824], [9.143, 3.087, 23.832], [2.141, 9.716, 22.34], [2.139, 8.343, 23.812], [0.391, 8.303, 21.86], [7.393, 7.049, 23.449], [0.391, 0.33, 22.054], [9.142, 4.459, 22.357], [7.402, 3.05, 21.871], [5.638, 8.344, 23.818], [5.283, 1.911, 18.934], [3.893, 8.304, 21.86], [5.186, 2.007, 16.04], [1.95, 5.522, 18.403], [0.136, 6.4, 18.894], [7.794, 2.386, 14.628], [9.225, 0.129, 18.459], [5.456, 6.783, 20.286], [7.397, 8.299, 21.862], [3.891, 5.576, 22.063], [5.334, 7.324, 18.011], [3.896, 0.33, 22.056], [5.642, 4.464, 22.354], [2.144, 3.09, 23.824], [6.954, 4.595, 18.274], [1.668, 6.411, 16.662], [2.434, 6.974, 19.676], [0.39, 7.051, 23.446], [7.3, 5.324, 14.77], [3.983, 8.318, 19.694], [9.141, 0.643, 23.87], [9.23, 9.308, 20.219], [7.394, 5.576, 22.063], [2.139, 4.463, 22.353], [3.894, 3.052, 21.867], [3.206, 8.986, 17.745], [5.559, 5.611, 18.955], [8.096, 6.624, 19.533], [9.415, 4.096, 16.322], [0.185, 5.319, 11.121], [9.516, 4.521, 13.524], [0.355, 9.309, 18.169], [7.597, 1.662, 17.935], [4.061, 6.735, 15.584], [2.551, 5.906, 15.228], [6.549, 7.964, 14.62], [7.926, 6.928, 15.191], [9.322, 4.47, 11.811], [8.986, 1.144, 14.162], [3.336, 1.923, 13.74], [8.459, 4.008, 14.841], [5.945, 1.189, 17.437], [9.454, 2.854, 11.238], [0.769, 3.825, 18.057], [7.836, 5.055, 11.077], [9.187, 10.067, 14.913], [3.791, 1.258, 15.274], [2.094, 4.187, 15.374], [8.323, 0.481, 12.697]]}, "structure_after_r2SCAN": {"cell_angstrom": [10.5, 10.5, 29.0], "elements": "O O O O O Si Si O Si Si Si Si O O O O O O Si O O O Si O Si Si O Si Si O O O O O O Si O O O O Si O O O O Si Si Si O O O Si Si Si O O O O O O O Si O O O Si O O Si Si O O Hf Hf O Hf Hf O Hf O O O O O Hf O O O O Hf O O Hf Hf Hf Hf Hf O Hf O O Hf Hf O O O O O O O O Hf O O Hf O Hf O O O O O Hf O O Hf O O O O O Hf O O O O Hf O Hf O O O Hf O O Ge O O O O O O O Ge O Ge Ge Ge O Ge Ge O O O O Ge O O", "tags": "111000101010110100111100010011000101110011101011010100111101110001110000212121122211121111122121111122212111222222222221211111122122211121121222111111111111111111111111", "positions_angstrom": [[7.523, 0.096, 10.206], [1.336, 7.423, 10.052], [0.125, 8.936, 12.722], [3.056, 2.138, 5.243], [9.836, 2.84, 7.535], [6.588, 8.017, 8.492], [10.159, 8.882, 14.29], [6.633, 6.939, 7.288], [2.935, 7.107, 9.867], [5.746, 5.693, 6.8], [4.928, 1.771, 10.742], [9.728, 3.36, 5.981], [9.899, 9.576, 10.22], [1.94, 10.007, 10.892], [7.892, 8.933, 8.338], [3.638, 2.599, 11.125], [4.562, 0.267, 6.41], [6.863, 2.815, 7.476], [7.774, 6.636, 10.754], [1.43, 3.128, 12.035], [5.96, 1.411, 11.921], [6.537, 7.217, 9.893], [1.737, 2.535, 6.076], [1.404, 1.349, 7.152], [3.181, 6.99, 6.656], [0.138, 6.353, 9.869], [0.522, 5.616, 8.485], [4.098, 9.515, 7.277], [0.426, 9.87, 11.443], [4.933, 6.904, 12.644], [2.936, 9.624, 8.428], [5.341, 8.984, 8.166], [10.031, 4.957, 6.106], [0.241, 0.856, 12.034], [1.696, 6.51, 6.254], [0.404, 2.197, 11.172], [3.784, 8.335, 10.484], [2.363, 1.516, 16.173], [3.284, 7.019, 8.29], [5.412, 4.876, 8.161], [3.251, 9.783, 10.006], [0.678, 1.811, 9.609], [7.577, 7.287, 12.232], [1.871, 3.975, 6.845], [5.714, 10.007, 16.779], [6.883, 3.196, 5.881], [3.596, 5.971, 12.46], [2.989, 3.058, 12.514], [3.531, 8.483, 6.154], [3.775, 4.418, 12.932], [0.426, 2.668, 5.121], [6.2, 7.874, 12.88], [5.512, 3.273, 8.276], [0.095, 1.511, 8.108], [9.377, 7.466, 14.39], [9.143, 7.001, 9.942], [3.285, 5.878, 10.858], [2.333, 6.447, 13.39], [6.562, 4.777, 5.751], [4.407, 0.38, 10.131], [10.352, 1.992, 14.453], [8.702, 10.019, 9.21], [9.449, 0.382, 8.01], [4.343, 6.039, 6.076], [8.344, 2.953, 5.273], [6.978, 0.166, 11.749], [5.725, 2.718, 9.736], [6.106, 9.37, 12.268], [0.892, 5.282, 6.946], [4.426, 1.811, 6.034], [4.299, 2.592, 7.457], [5.72, 2.302, 5.186], [7.37, 1.68, 23.231], [0.486, 2.597, 19.528], [2.117, 0.536, 23.65], [0.616, 8.115, 19.587], [3.869, 1.686, 23.23], [7.783, 9.276, 17.922], [0.705, 2.858, 16.006], [2.114, 5.79, 23.658], [0.366, 2.939, 21.652], [9.117, 8.229, 23.6], [8.242, 6.756, 16.731], [3.96, 4.688, 18.276], [3.772, 2.951, 19.559], [5.621, 0.536, 23.654], [2.034, 4.137, 20.02], [5.558, 9.401, 19.994], [0.168, 1.172, 17.248], [7.398, 2.893, 19.427], [9.223, 1.507, 19.674], [0.364, 5.465, 21.843], [3.864, 6.94, 23.228], [1.701, 10.076, 16.708], [9.117, 9.597, 22.121], [4.663, 8.411, 16.195], [7.229, 8.229, 19.486], [5.658, 3.994, 20.071], [8.951, 5.421, 18.007], [9.065, 4.018, 19.722], [9.114, 5.788, 23.661], [0.366, 1.682, 23.231], [5.618, 9.601, 22.125], [3.578, 9.968, 15.161], [5.616, 5.792, 23.657], [2.189, 9.324, 20.056], [0.961, 9.076, 15.222], [2.233, 1.702, 19.305], [7.369, 0.214, 21.833], [5.616, 2.978, 23.605], [9.117, 2.974, 23.613], [2.116, 9.603, 22.122], [2.113, 8.231, 23.594], [0.366, 8.191, 21.641], [7.367, 6.937, 23.23], [0.366, 0.218, 21.835], [9.116, 4.347, 22.138], [7.376, 2.937, 21.652], [5.613, 8.232, 23.6], [5.258, 1.825, 18.713], [3.867, 8.192, 21.642], [5.145, 1.983, 15.857], [1.924, 5.449, 18.233], [0.113, 6.323, 18.739], [7.7, 2.355, 14.53], [9.186, 0.038, 18.264], [5.418, 6.691, 20.058], [7.371, 8.186, 21.644], [3.866, 5.464, 21.845], [5.36, 7.254, 17.783], [3.87, 0.218, 21.838], [5.616, 4.352, 22.135], [2.118, 2.977, 23.605], [6.935, 4.498, 18.062], [1.617, 6.382, 16.513], [2.409, 6.906, 19.47], [0.365, 6.939, 23.227], [7.217, 5.305, 14.639], [3.962, 8.237, 19.489], [9.115, 0.531, 23.651], [9.197, 9.218, 20.001], [7.368, 5.464, 21.844], [2.114, 4.35, 22.134], [3.868, 2.94, 21.648], [3.22, 8.939, 17.571], [5.552, 5.533, 18.717], [8.056, 6.514, 19.338], [9.338, 4.047, 16.201], [0.158, 5.324, 11.106], [9.456, 4.487, 13.461], [0.331, 9.25, 17.974], [7.587, 1.589, 17.725], [4.01, 6.686, 15.414], [2.491, 5.879, 15.083], [6.49, 7.946, 14.537], [7.878, 6.892, 15.076], [9.288, 4.46, 11.749], [8.9, 1.11, 14.099], [3.302, 1.883, 13.578], [8.36, 3.976, 14.739], [5.939, 1.136, 17.212], [9.422, 2.847, 11.169], [0.679, 3.801, 17.882], [7.798, 5.041, 11.022], [9.13, 10.047, 14.881], [3.756, 1.22, 15.105], [2.041, 4.159, 15.22], [8.268, 0.418, 12.641]]}, "run_times": ["melt and quench of 2 cells with the learned potential PET-MAD, 64 runs (168 atoms): 2,081 to 5,471 s each on 4 vCPUs (AMD EPYC, Intel Xeon).", "r²SCAN relaxation, 127 runs (168 atoms): 105 to 749 s each on 16 vCPUs (AMD EPYC, Intel Xeon).", "HSE06 single point, 4 runs (168 atoms): 431 to 1,491 s each on 16 vCPUs (AMD EPYC, Intel Xeon)."]}